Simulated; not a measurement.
{"formula": "SrAgTeF", "space_group": "P4/nmm", "property": "lattice thermal conductivity", "of": {"temperature_K": 600}, "method": {"name": "the phonons' Boltzmann equation with three-phonon, four-phonon and isotope scattering, and wave-like tunnelling between branches, on forces from r²SCAN", "program": "The DFT code, phono3py 4.13 and FourPhonon 1.3, with our own scripts for the force constants", "known_error": "In our tests near 300 K, some in PBEsol, crystals that were too anharmonic for this method or had imaginary modes came out at 0.3 to 4 times the measured value."}, "notes": ["The crystal is taken as perfectly ordered, and any mixing of its elements on one kind of site, as in a solid solution, would usually lower the conductivity, and greatly if their masses differ widely.", "Wavevectors q are in the reciprocal axes of the conventional cell.", "The values leave out spin–orbit coupling.", "The remaining notes are on the crystal's structure and ground state.", "r²SCAN puts Cu's and Ag's filled d levels too high, so such a compound's gap is typically 0.6 to 1.1 eV too narrow, and can close.", "With spin–orbit coupling a gap in r²SCAN is usually too narrow, so it needn't be nearer the real one than the gap without."], "caution": "Some of these results are doubtful; see the notes after them.", "values": {"conductivity_W_per_m_K": null}, "structure": {"origin_choice": 2, "cell": {"a": 4.333, "c": 9.697}, "sites": [["Ag", "2a", 0.75, 0.25, 0], ["Sr", "2c", 0.25, 0.25, 0.3657], ["Te", "2c", 0.25, 0.25, 0.8013], ["F", "2b", 0.75, 0.25, 0.5]], "relaxed_in": "r²SCAN", "starting_structure": "a calculated one from the Materials Project"}, "ground_state": {"method": "r²SCAN", "program": "dft", "energy_above_hull_meV_per_atom": 0, "magnetic_order": "none"}, "notes_on_the_results": {"notes": ["The conductivity isn't settled, since in displacements as large as thermal motion's at 600 K the cubic forces are 34.9% of the harmonic ones, and we trust force constants of the lattice at rest only up to 30%. The fitted force constants give no imaginary phonon.", "Its phonons' widths are on average 24.7% of their frequencies, counting none as over 100%, where we trust this perturbation theory only up to 8%. Without four-phonon scattering, whose calculated rates are unsure once they are so high, the mean width would be 12.9%. The solution itself came to 0.45 W/(m K), as a mean over directions. That and the figures below may be far off, and count as no values. In our tests, crystals that were too anharmonic mostly came out at 0.4 to 0.9 times their measured conductivities, but CuI at 4 times. The force constants were fitted to the forces in 90 randomly displaced supercells, with Born charges found by perturbation theory with r²SCAN.", "By direction, the solution came to 0.50 W/(m K) in the plane of a and b, and 0.36 along c.", "The heat capacity is 1.80 MJ/(m³ K). In displacements as large as classical thermal motion's, the cubic forces are 35% of the harmonic ones. The strongest bonds set that figure, which says little of a loosely held atom. Over all the modes, most of which carry little heat, the phonons' widths are on average 24.7% of their frequencies, and would be 12.9% without four-phonon scattering. Four-phonon collisions make 33% of the scattering of those that carry the heat.", "Half of the heat is carried by phonons below 47 cm⁻¹, and nine tenths below 248, in a spectrum that reaches 340 and whose widest gap runs from 164 to 189. Half is carried by free paths of over 1.7 nm, in modes that hold 1.7% of the heat capacity. Half is carried by phonons that are faster than 1.7 km/s, and half by those that live longer than 1.00 ps. These medians follow whichever modes still carry the heat, so more scattering can raise them.", "By frequency, in steps of 50 cm⁻¹ from zero, the shares of the heat are 50, 19, 9, 2, 9 and 9%, with 1% above 300. By branch, counted from the lowest at each wavevector, the first 6 carry 14, 13, 22, 1, 1 and 0%, and the other 18 together 49%.", "These are the 8 modes with the largest shares of the heat on this mesh of 1,183 wavevectors, each with its number of equivalent wavevectors, its frequency, speed and lifetime, and their joint share: branch 3 at q = (0, 0, 1/7), ×2, 15 cm⁻¹, 3.1 km/s, 42 ps, 7.8%; branch 3 at q = (1/13, 0, 0), ×4, 22 cm⁻¹, 3.5 km/s, 10 ps, 6.5%; branch 3 at q = (1/13, 0, 1/7), ×8, 28 cm⁻¹, 3.2 km/s, 4.0 ps, 3.4%; branch 1 at q = (1/13, 0, 1/7), ×8, 13 cm⁻¹, 1.6 km/s, 12 ps, 2.6%; branch 2 at q = (1/13, 1/13, 0), ×4, 18 cm⁻¹, 1.9 km/s, 12 ps, 1.8%; branch 2 at q = (1/13, 1/13, 1/7), ×8, 20 cm⁻¹, 1.9 km/s, 5.7 ps, 1.5%; branch 24 at q = (1/13, 0, 1/7), ×8, 296 cm⁻¹, 9.1 km/s, 0.31 ps, 1.4%; branch 1 at q = (1/13, 0, 0), ×4, 11 cm⁻¹, 1.7 km/s, 7.7 ps, 1.2%. The modes nearest Γ also stand for the longer waves that the mesh misses, so their shares, and those of the lowest frequencies, depend on the mesh. The four-phonon rates are sampled at random, so the lifetime and share of a mode that is scattered mostly that way can be far off.", "It would be 42% higher without four-phonon scattering, the same with one isotope of each element, and 1% lower by relaxation times, which treat every collision as resisting the flow. Tunnelling between modes gives 35% of it, or 0.16 W/(m K), which is left out of the shares of the heat above. Our own correction for the longest sound waves, which phono3py's mesh samples poorly, gives 7% of the conductivity. In grains of 100 nm, whose walls scatter every phonon, it is 0.42 W/(m K), or 93% as much. Of the heat in those grains, tunnelling aside, half is carried below 78 cm⁻¹ and nine tenths below 262, and the lowest three branches carry 44%. With the bulk crystal's tunnelling, the conductivity within such a grain is 0.48 W/(m K) along a, 0.48 along b and 0.31 along c. Tunnelling isn't calculated again for the mean values without four-phonon scattering, with one isotope of each element and in grains, but is held at 0.16 W/(m K).", "By the fitted force constants, the lowest optical mode at Γ is 52 cm⁻¹, moving the atoms mostly perpendicular to c, with 61% of its kinetic energy on Ag and 29% on Sr; and the lowest mode of the waves that double the cell, at Z, is 31 cm⁻¹, moving the atoms mostly perpendicular to c, with 73% of its kinetic energy on Ag and 25% on Te. Under 40 cm⁻¹ the fit can be off by tens of cm⁻¹, and can hide a weak instability.", "At 600 K its phonons are strongly damped. Heat then also shifts their frequencies, which is left out, and can change the value by a third or more.", "A separate calculation of its harmonic spectrum, by frozen waves, found no imaginary mode at its own wavevectors."]}, "run_times": {"this_property": ["Drawing of randomly displaced supercells: 1 s on 4 vCPUs (AMD EPYC).", "r²SCAN single point, 48 runs: from 10 s (40 atoms, 2×2×2 k-mesh) to 35 s (40 atoms, 3×3×3 k-mesh) on 16 vCPUs (AMD EPYC), summing to 11 min.", "r²SCAN single point, 46 runs: from 21 s (24 atoms, 12 k-points) to 43 s (32 atoms, 12 k-points) on 4 vCPUs (AMD EPYC), summing to 23 min.", "r²SCAN DFPT permittivity and Born charges with their ground state (8 atoms, 100 k-points, further k-points of its own for the field's response): 26 s on 16 vCPUs (AMD EPYC).", "phono3py and FourPhonon, phonon Boltzmann transport with three-phonon scattering and randomly sampled four-phonon processes, after a fit of force constants to given forces (8 atoms, 1,183 three-phonon q-points): 2.7 min on 16 vCPUs (AMD EPYC).", "Together these used 5.3 vCPU-hours."]}}